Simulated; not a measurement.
{"material": "Pnma GeSe(100) on I-42d AgInSe₂(110)", "family": "junctions of semiconductors and insulators", "design": {"substrate": "AgInSe2", "film": "GeSe", "fit": 1}, "method": "One abrupt interface between two stoichiometric slabs in vacuum, at 0 K, with the film strained to the substrate. Indices are on the axes of each space group's standard setting. Each crystal was relaxed beforehand in r²SCAN+rVV10 in VASP. The learned potential PET-MAD ranked its faces and endings, and with D3 chose the arrangement, and but for magnetic metals and some other magnets set the film's thinning and inner displacements and each slab's far face, which DFT holds as they are. r²SCAN+rVV10 in our DFT code (PAW, 480 eV, dipole correction) relaxed up to 6 Å on each side of the interface, and the same atoms of each slab alone, for up to three pairs of endings. The values are those of the pair with the highest work of separation less the cost of its two cuts, which is the potential's less what the bare slabs gain in DFT. Band edges are those of the unstrained bulk crystals in HSE06, plus any spin–orbit shift from r²SCAN in VASP, lined up by the atoms' potentials in each slab's middle, and followed to the interface along any field there.", "check_against_measurements": {"summary": "The valence offsets were compared with published measurements on 103 pairs, whatever face was measured, and the conduction offsets on 40, many of them derived from measured gaps. They were 0.91 and 0.93 eV off (root mean square). Half of the valence offsets were within 0.38 eV, but 19 missed by over 1 eV, and the worst by 3.9 eV. Sorted afterwards, those with a face that is said to be made neutral by a partly filled plane, or with a warning of a field, did no better than predicting no change, and those with a gap of over 6 eV were about 1.2 eV off. The work and the dipole are unchecked. About a fifth of the library was added after this comparison: most of its magnets, ordered alloys and semimetals, every crystal of over 24 atoms, and those with Pr, Nd or a noble gas.", "properties": {"valence offset": {"bar": "missed, with a mean error in a change of 0.92 eV, against a bar of 0.35 and 1.76 for predicting no change", "least_change_taken_as_resolved": "0.95 eV"}, "conduction offset": {"bar": "missed, with a mean error in a change of 0.70 eV, against a bar of 0.35 and 1.42 for predicting no change", "least_change_taken_as_resolved": "0.95 eV"}}}, "known_limit": "Our DFT code often warns that a k-mesh, which is shifted off Γ, lacks the crystal's symmetry. For 107 bulk crystals with that warning, the HSE06 gaps were within 0.1 eV of VASP's. Its effect on the slabs is untested.", "warnings": ["Nothing tests how far the two crystals would react in time, or whether this interface could be grown. Other faces, endings or oxygen contents can give very different values."], "caution": "Some of these results are doubtful; see the notes after them.", "substrate": {"formula": "AgInSe2", "space_group": "I-42d", "lattice_lengths_A": [6.128, 6.128, 11.779], "face": "(110)", "cells_in_the_ending": 1, "outer_planes_before_relaxing": "AgInSe₂, AgInSe₂ at 2.2 Å", "on_the_relaxed_bare_face": "each element's outermost atom lies at a depth of 0.0 Å for Se, 1.1 Å for In and 1.2 Å for Ag", "hse06_gap_eV": 0.88, "r2scan_rvv10_gap_without_spin_orbit_coupling_eV": 0.36, "spin_orbit_coupling_included": true, "bare_ionisation_energy_eV": 5.91, "bare_electron_affinity_eV": 5.03}, "film": {"formula": "GeSe", "space_group": "Pnma", "lattice_lengths_A": [10.904, 3.785, 4.571], "face": "(100)", "cells_in_the_ending": 1, "outer_planes_before_relaxing": "GeSe, GeSe at 2.6 Å", "on_the_relaxed_bare_face": "each element's outermost atom lies at a depth of 0.0 Å for Ge and 0.2 Å for Se", "note": "The lattice lengths are the unstrained crystal's, and the bare levels the strained film's.", "hse06_gap_eV": 1.33, "r2scan_rvv10_gap_without_spin_orbit_coupling_eV": 1.04, "spin_orbit_coupling_included": true, "bare_ionisation_energy_eV": 4.96, "bare_electron_affinity_eV": 3.63}, "fit": "6 cells of GeSe(100) on 2 of AgInSe₂(110), with [010] along [1-11], in 102.1 Å² and 208 atoms; the film is strained by +2.9% and −4.4% in the plane and +0.4% along its normal", "values": {"valence_offset_eV": 0.51, "conduction_offset_eV": 0.96, "work_of_separation_J_per_m2": 0.31, "shortest_distance_across_A": 2.87, "interface_dipole_eV": -0.45, "alignment": "staggered (type II), with the lower conduction edge in AgInSe₂ and the higher valence edge in GeSe"}, "standard_errors": {}, "definitions": {"valence_offset_eV": "The film's valence edge less the substrate's.", "conduction_offset_eV": "The film's conduction edge less the substrate's.", "work_of_separation_J_per_m2": "The energy to part the interface into two relaxed slabs, with the film still strained.", "shortest_distance_across_A": "The shortest distance between an atom of the substrate and one of the film.", "interface_dipole_eV": "How far joining raises the film's levels against the substrate's, from where a common vacuum level puts them."}, "search": ["the learned potential PET-MAD, with D3's dispersion, relaxed 32 placings, and has a work of separation of 0.30 J/m² for this one", "AgInSe₂ ends, before relaxing and in one cell of its face, in AgInSe₂, AgInSe₂ at 2.2 Å", "GeSe ends, before relaxing and in one cell of its face, in GeSe, GeSe at 2.6 Å"], "other_endings": [], "bonding": "shortest distance across 2.87 Å (Ge–In, the film's atom first); contacts within 1.17 times their covalent radii and 0.7 Å of both atoms' shortest: Ge–In 1.0 per nm² at 2.87 Å", "structure": {"cell_A": [[7.312, 0.0, 0.0], [2.96, 13.962, 0.0], [0.0, 0.0, 64.0]], "symbols": "Se Ag In Se Se Ag In Se Se Ag In Se Se Ag In Se Se Ag In Se Se Ag In Se Se Ag In Se Se Ag In Se Se Ag In Se Se Ag In Se Se Ag In Se Se Ag In Se Se Ag In Se Se Ag In Se Se Ag In Se Se Ag In Se Se Ag In Se Se Ag In Se Se Ag In Se Se Ag In Se Se Ag In Se Se Ag In Se Ge Se Se Ge Ge Se Se Ge Ge Se Se Ge Ge Se Se Ge Ge Se Se Ge Ge Se Se Ge Ge Se Se Ge Ge Se Se Ge Ge Se Se Ge Ge Se Se Ge Ge Se Se Ge Ge Se Se Ge Ge Se Se Ge Ge Se Se Ge Ge Se Se Ge Ge Se Se Ge Ge Se Se Ge Ge Se Se Ge Ge Se Se Ge Ge Se Se Ge Ge Se Se Ge Ge Se Se Ge Ge Se Se Ge Ge Se Se Ge Ge Se Se Ge Ge Se Se Ge Ge Se Se Ge Ge Se Se Ge Ge Se Se Ge Ge Se Se Ge", "substrate_atoms": 88, "positions_from_the_learned_potential_A": [[2.7, 6.18, 7.05], [2.33, 3.94, 8.22], [6.84, 0.23, 8.18], [7.33, 2.69, 7.6], [6.46, 6.19, 9.72], [6.96, 13.77, 9.43], [6.21, 3.61, 9.73], [3.83, 2.53, 9.8], [7.41, 2.65, 11.85], [7.29, 0.0, 11.88], [2.56, 3.46, 11.87], [2.64, 6.07, 11.87], [3.74, 2.6, 14.01], [6.22, 3.49, 14.04], [3.66, 0.0, 14.04], [6.34, 6.13, 14.06], [2.68, 6.13, 16.18], [2.57, 3.49, 16.2], [7.31, 0.0, 16.2], [7.4, 2.6, 16.23], [6.31, 6.09, 18.35], [3.66, 0.0, 18.37], [6.22, 3.49, 18.37], [3.77, 2.64, 18.39], [7.42, 2.64, 20.51], [7.31, 0.0, 20.54], [2.57, 3.49, 20.54], [2.65, 6.09, 20.56], [3.74, 2.6, 22.68], [6.22, 3.49, 22.7], [3.66, 0.0, 22.7], [6.34, 6.13, 22.73], [2.78, 5.97, 24.73], [2.61, 3.29, 25.01], [0.02, 0.05, 24.85], [7.35, 2.64, 24.93], [6.41, 6.1, 26.99], [6.87, 13.94, 27.24], [6.15, 3.51, 27.09], [3.7, 2.64, 27.32], [7.34, 2.57, 29.18], [6.85, 0.04, 28.55], [2.4, 3.66, 29.41], [2.41, 6.22, 29.41], [7.83, 13.17, 7.05], [7.46, 10.92, 8.22], [4.67, 7.22, 8.18], [5.16, 9.67, 7.6], [4.28, 13.17, 9.72], [1.83, 6.79, 9.43], [4.03, 10.59, 9.73], [8.97, 9.51, 9.8], [5.23, 9.63, 11.85], [5.12, 6.99, 11.88], [7.7, 10.44, 11.87], [7.78, 13.05, 11.87], [8.88, 9.58, 14.01], [4.05, 10.47, 14.04], [8.79, 6.98, 14.04], [4.16, 13.11, 14.06], [7.82, 13.11, 16.18], [7.7, 10.47, 16.2], [5.14, 6.98, 16.2], [5.22, 9.58, 16.23], [4.13, 13.07, 18.35], [8.79, 6.98, 18.37], [4.05, 10.47, 18.37], [8.9, 9.62, 18.39], [5.25, 9.62, 20.51], [5.14, 6.98, 20.54], [7.7, 10.47, 20.54], [7.79, 13.07, 20.56], [8.88, 9.58, 22.68], [4.05, 10.47, 22.7], [8.79, 6.98, 22.7], [4.16, 13.11, 22.73], [7.82, 13.16, 24.88], [7.7, 10.54, 24.86], [5.17, 6.97, 24.87], [5.23, 9.57, 24.86], [4.27, 13.08, 26.91], [1.74, 6.67, 26.98], [3.97, 10.5, 26.94], [8.93, 9.4, 26.91], [5.15, 9.68, 29.1], [4.64, 7.11, 28.58], [7.4, 10.71, 28.46], [7.7, 12.96, 29.49], [4.65, 0.49, 56.95], [9.46, 12.73, 56.71], [4.56, 1.07, 54.47], [6.36, 2.8, 54.23], [7.69, 13.22, 51.42], [6.53, 0.97, 51.13], [4.58, 3.3, 48.91], [6.44, 1.59, 48.63], [4.7, 0.47, 45.94], [9.51, 12.72, 45.66], [4.61, 1.08, 43.44], [6.41, 2.79, 43.15], [7.69, 13.22, 40.47], [6.53, 0.97, 40.19], [4.58, 3.3, 37.96], [6.44, 1.59, 37.68], [4.63, 0.46, 34.85], [9.45, 12.72, 34.62], [4.57, 1.07, 32.29], [6.35, 2.93, 32.17], [7.84, 9.8, 56.95], [2.38, 8.07, 56.71], [7.75, 10.38, 54.47], [9.55, 12.11, 54.23], [7.92, 8.57, 51.42], [2.41, 10.28, 51.13], [7.78, 12.61, 48.91], [2.32, 10.9, 48.63], [7.89, 9.78, 45.94], [2.43, 8.06, 45.66], [7.8, 10.39, 43.44], [9.6, 12.1, 43.15], [7.92, 8.57, 40.47], [2.41, 10.28, 40.19], [7.78, 12.61, 37.96], [2.32, 10.9, 37.68], [7.85, 9.72, 34.83], [2.37, 8.0, 34.7], [7.76, 10.35, 32.31], [9.61, 12.04, 32.13], [0.99, 0.49, 56.95], [5.8, 12.73, 56.71], [0.9, 1.07, 54.47], [2.7, 2.8, 54.23], [4.03, 13.22, 51.42], [2.87, 0.97, 51.13], [0.93, 3.3, 48.91], [2.78, 1.59, 48.63], [1.04, 0.47, 45.94], [5.86, 12.72, 45.66], [0.95, 1.08, 43.44], [2.75, 2.79, 43.15], [4.03, 13.22, 40.47], [2.87, 0.97, 40.19], [0.93, 3.3, 37.96], [2.78, 1.59, 37.68], [0.99, 0.46, 34.85], [5.8, 12.69, 34.64], [0.86, 1.06, 32.31], [2.71, 2.62, 32.08], [4.19, 9.8, 56.95], [6.03, 8.07, 56.71], [4.1, 10.38, 54.47], [5.89, 12.11, 54.23], [4.27, 8.57, 51.42], [6.07, 10.28, 51.13], [4.12, 12.61, 48.91], [5.98, 10.9, 48.63], [4.23, 9.78, 45.94], [6.09, 8.06, 45.66], [4.14, 10.39, 43.44], [5.94, 12.1, 43.15], [4.27, 8.57, 40.47], [6.07, 10.28, 40.19], [4.12, 12.61, 37.96], [5.98, 10.9, 37.68], [4.18, 9.69, 34.95], [6.05, 7.97, 34.61], [4.09, 10.26, 32.47], [5.85, 12.04, 32.14], [4.42, 5.15, 56.95], [6.27, 3.42, 56.71], [4.33, 5.72, 54.47], [6.13, 7.46, 54.23], [4.5, 3.91, 51.42], [6.3, 5.63, 51.13], [4.35, 7.96, 48.91], [6.21, 6.24, 48.63], [4.47, 5.12, 45.94], [6.32, 3.41, 45.66], [4.38, 5.73, 43.44], [6.18, 7.45, 43.15], [4.5, 3.91, 40.47], [6.3, 5.63, 40.19], [4.35, 7.96, 37.96], [6.21, 6.24, 37.68], [4.41, 5.13, 34.84], [6.26, 3.38, 34.73], [4.36, 5.65, 32.36], [6.13, 7.42, 32.11], [8.07, 5.15, 56.95], [2.61, 3.42, 56.71], [7.98, 5.72, 54.47], [2.47, 7.46, 54.23], [0.84, 3.91, 51.42], [2.64, 5.63, 51.13], [8.01, 7.96, 48.91], [2.55, 6.24, 48.63], [8.12, 5.12, 45.94], [2.66, 3.41, 45.66], [8.03, 5.73, 43.44], [2.52, 7.45, 43.15], [0.84, 3.91, 40.47], [2.64, 5.63, 40.19], [8.01, 7.96, 37.96], [2.55, 6.24, 37.68], [8.06, 5.12, 34.87], [2.61, 3.4, 34.46], [7.96, 5.67, 32.39], [2.48, 7.38, 32.06]], "relaxed_positions_A": [[2.7, 6.18, 7.05], [2.33, 3.94, 8.22], [6.84, 0.23, 8.18], [7.33, 2.69, 7.6], [6.46, 6.19, 9.72], [6.96, 13.77, 9.43], [6.21, 3.61, 9.73], [3.83, 2.53, 9.8], [7.41, 2.65, 11.85], [7.29, 0.0, 11.88], [2.56, 3.46, 11.87], [2.64, 6.07, 11.87], [3.74, 2.6, 14.01], [6.22, 3.49, 14.04], [3.66, 0.0, 14.04], [6.34, 6.13, 14.06], [2.68, 6.13, 16.18], [2.57, 3.49, 16.2], [7.31, 0.0, 16.2], [7.4, 2.6, 16.23], [6.31, 6.09, 18.35], [3.66, 0.0, 18.37], [6.22, 3.49, 18.37], [3.77, 2.64, 18.39], [7.42, 2.64, 20.51], [7.31, 0.0, 20.54], [2.57, 3.49, 20.54], [2.65, 6.09, 20.56], [3.74, 2.6, 22.68], [6.22, 3.49, 22.7], [3.66, 0.0, 22.7], [6.34, 6.13, 22.73], [2.77, 5.99, 24.74], [2.6, 3.3, 25.0], [0.02, 0.04, 24.86], [7.35, 2.63, 24.92], [6.41, 6.1, 26.99], [6.88, 13.96, 27.22], [6.16, 3.51, 27.09], [3.71, 2.65, 27.31], [7.33, 2.56, 29.19], [6.88, 0.03, 28.56], [2.4, 3.65, 29.4], [2.43, 6.2, 29.42], [7.83, 13.17, 7.05], [7.46, 10.92, 8.22], [4.67, 7.22, 8.18], [5.16, 9.67, 7.6], [4.28, 13.17, 9.72], [1.83, 6.79, 9.43], [4.03, 10.59, 9.73], [8.97, 9.51, 9.8], [5.23, 9.63, 11.85], [5.12, 6.99, 11.88], [7.7, 10.44, 11.87], [7.78, 13.05, 11.87], [8.88, 9.58, 14.01], [4.05, 10.47, 14.04], [8.79, 6.98, 14.04], [4.16, 13.11, 14.06], [7.82, 13.11, 16.18], [7.7, 10.47, 16.2], [5.14, 6.98, 16.2], [5.22, 9.58, 16.23], [4.13, 13.07, 18.35], [8.79, 6.98, 18.37], [4.05, 10.47, 18.37], [8.9, 9.62, 18.39], [5.25, 9.62, 20.51], [5.14, 6.98, 20.54], [7.7, 10.47, 20.54], [7.79, 13.07, 20.56], [8.88, 9.58, 22.68], [4.05, 10.47, 22.7], [8.79, 6.98, 22.7], [4.16, 13.11, 22.73], [7.82, 13.15, 24.87], [7.7, 10.52, 24.86], [5.17, 6.97, 24.88], [5.23, 9.57, 24.86], [4.28, 13.08, 26.91], [1.75, 6.69, 26.99], [3.99, 10.49, 26.96], [8.93, 9.42, 26.93], [5.15, 9.66, 29.12], [4.65, 7.11, 28.6], [7.42, 10.71, 28.54], [7.7, 13.0, 29.49], [4.65, 0.47, 56.91], [9.46, 12.71, 56.67], [4.56, 1.05, 54.43], [6.36, 2.78, 54.19], [7.69, 13.2, 51.37], [6.53, 0.96, 51.09], [4.58, 3.28, 48.87], [6.44, 1.57, 48.58], [4.7, 0.45, 45.9], [9.51, 12.7, 45.61], [4.61, 1.06, 43.4], [6.41, 2.77, 43.11], [7.69, 13.2, 40.43], [6.53, 0.96, 40.14], [4.58, 3.28, 37.92], [6.44, 1.57, 37.63], [4.61, 0.47, 34.86], [9.43, 12.72, 34.62], [4.57, 1.06, 32.3], [6.35, 2.91, 32.17], [7.84, 9.78, 56.91], [2.38, 8.05, 56.67], [7.75, 10.36, 54.43], [9.55, 12.09, 54.19], [7.92, 8.55, 51.37], [2.41, 10.26, 51.09], [7.78, 12.59, 48.87], [2.32, 10.88, 48.58], [7.89, 9.76, 45.9], [2.43, 8.04, 45.61], [7.8, 10.37, 43.4], [9.6, 12.08, 43.11], [7.92, 8.55, 40.43], [2.41, 10.26, 40.14], [7.78, 12.59, 37.92], [2.32, 10.88, 37.63], [7.85, 9.72, 34.82], [2.36, 7.98, 34.67], [7.74, 10.37, 32.29], [9.61, 12.05, 32.14], [0.99, 0.47, 56.91], [5.8, 12.71, 56.67], [0.9, 1.05, 54.43], [2.7, 2.78, 54.19], [4.03, 13.2, 51.37], [2.87, 0.96, 51.09], [0.93, 3.28, 48.87], [2.78, 1.57, 48.58], [1.04, 0.45, 45.9], [5.86, 12.7, 45.61], [0.95, 1.06, 43.4], [2.75, 2.77, 43.11], [4.03, 13.2, 40.43], [2.87, 0.96, 40.14], [0.93, 3.28, 37.92], [2.78, 1.57, 37.63], [0.98, 0.47, 34.84], [5.79, 12.69, 34.63], [0.85, 1.07, 32.3], [2.71, 2.63, 32.07], [4.19, 9.78, 56.91], [6.03, 8.05, 56.67], [4.09, 10.36, 54.43], [5.89, 12.09, 54.19], [4.26, 8.55, 51.37], [6.07, 10.26, 51.09], [4.12, 12.59, 48.87], [5.98, 10.88, 48.58], [4.23, 9.76, 45.9], [6.09, 8.04, 45.61], [4.14, 10.37, 43.4], [5.94, 12.08, 43.11], [4.26, 8.55, 40.43], [6.07, 10.26, 40.14], [4.12, 12.59, 37.92], [5.98, 10.88, 37.63], [4.17, 9.69, 34.95], [6.05, 7.99, 34.59], [4.07, 10.27, 32.48], [5.82, 12.06, 32.14], [4.42, 5.13, 56.91], [6.27, 3.4, 56.67], [4.33, 5.7, 54.43], [6.13, 7.44, 54.19], [4.5, 3.89, 51.37], [6.3, 5.61, 51.09], [4.35, 7.94, 48.87], [6.21, 6.22, 48.58], [4.47, 5.1, 45.9], [6.32, 3.39, 45.61], [4.37, 5.71, 43.4], [6.17, 7.43, 43.11], [4.5, 3.89, 40.43], [6.3, 5.61, 40.14], [4.35, 7.94, 37.92], [6.21, 6.22, 37.63], [4.41, 5.12, 34.86], [6.25, 3.37, 34.72], [4.34, 5.66, 32.38], [6.13, 7.4, 32.1], [8.07, 5.13, 56.91], [2.61, 3.4, 56.67], [7.98, 5.7, 54.43], [2.47, 7.44, 54.19], [0.84, 3.89, 51.37], [2.64, 5.61, 51.09], [8.01, 7.94, 48.87], [2.55, 6.22, 48.58], [8.12, 5.1, 45.9], [2.66, 3.39, 45.61], [8.03, 5.71, 43.4], [2.52, 7.43, 43.11], [0.84, 3.89, 40.43], [2.64, 5.61, 40.14], [8.01, 7.94, 37.92], [2.55, 6.22, 37.63], [8.06, 5.11, 34.88], [2.61, 3.39, 34.45], [7.96, 5.66, 32.4], [2.47, 7.38, 32.08]], "largest_force_eV_per_A": 0.042}, "notes_on_the_results": {"warnings": ["The calculated cell of GeSe differs in shape from its measured one by over 5%, so the fit and the strains may not be the real crystal's."]}, "run_times": ["structure search with the learned potential PET-MAD and D3 (208 atoms): 418 s on 16 vCPUs (AMD EPYC).", "r²SCAN+rVV10 potentials and edges of a bulk crystal in our DFT code, 2 runs (8 atoms): 7 s each on 16 vCPUs (AMD EPYC).", "HSE06 band edges of a bulk crystal in our DFT code, 2 runs (8 atoms): 10 to 14 s each on 16 vCPUs (AMD EPYC).", "r²SCAN+rVV10 relaxation of a slab in our DFT code, 3 runs (88 to 208 atoms): 149 to 469 s each on 16 vCPUs (AMD EPYC, Intel Xeon).", "r²SCAN+rVV10 single point of a slab in our DFT code (208 atoms): 542 s on 60 vCPUs (Intel Xeon).", "r²SCAN+rVV10 single point of a slab in our DFT code, 2 runs (88 to 120 atoms): 112 to 143 s each on 16 vCPUs (AMD EPYC)."]}